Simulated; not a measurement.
{"formula": "C4H9N9O5", "space_group": "P-1", "property": "refractive index and optical absorption", "method": {"name": "r²SCAN+rVV10 by independent particles, moved to HSE06's gap, without excitons, local fields, phonons or spin–orbit coupling", "program": "dft", "known_error": "In our tests on three crystals of molecules or rare-gas atoms the refractive index was 6 to 9% too high, partly because their relaxed cells are denser than the measured ones."}, "notes": ["Local fields, which are strong in a molecule or a molecular ion, would lower the index most along its bonds, and can halve the birefringence, though they hardly changed a carbonate's.", "The onsets rest on HSE06's gap, which is too narrow in such crystals, and leave out excitons, which lower a real edge and so take back much of that error, or reverse it. In our two tests, that gap lay 0.3 and 0.4 eV above the measured edge of absorption.", "Coordinates of k are in the reciprocal axes of the conventional cell."], "caution": "The crystal's structure or ground state is in some doubt; see the notes after the results.", "structure": {"cell": {"a": 3.468, "b": 10.978, "c": 13.182, "alpha": 107.79, "beta": 94.51, "gamma": 98.25}, "sites": [["C", "2i", 0.0701, 0.1486, 0.3494], ["C", "2i", 0.1429, 0.2469, 0.4544], ["C", "2i", 0.3396, 0.3459, 0.6288], ["C", "2i", 0.4053, 0.7451, 0.0107], ["H", "2i", 0.1749, 0.4575, 0.1714], ["H", "2i", 0.1711, 0.6035, 0.0672], ["H", "2i", 0.2294, 0.4863, 0.8339], ["H", "2i", 0.2138, 0.524, 0.6076], ["H", "2i", 0.2573, 0.0848, 0.8925], ["H", "2i", 0.2967, 0.1089, 0.03], ["H", "2i", 0.3919, 0.7091, 0.8491], ["H", "2i", 0.3267, 0.1432, 0.5593], ["H", "2i", 0.4311, 0.7426, 0.1652], ["O", "2i", 0.0811, 0.1007, 0.1677], ["O", "2i", 0.1165, 0.0724, 0.7392], ["O", "2i", 0.2862, 0.9854, 0.5812], ["O", "2i", 0.4027, 0.2858, 0.2753], ["O", "2i", 0.471, 0.3708, 0.7241], ["N", "2i", 0.0704, 0.5496, 0.8791], ["N", "2i", 0.0938, 0.3669, 0.4715], ["N", "2i", 0.1203, 0.976, 0.6605], ["N", "2i", 0.1896, 0.1775, 0.2605], ["N", "2i", 0.2154, 0.4271, 0.578], ["N", "2i", 0.2811, 0.6766, 0.9076], ["N", "2i", 0.2895, 0.2291, 0.5476], ["N", "2i", 0.3135, 0.6967, 0.0878], ["N", "2i", 0.3914, 0.1353, 0.9679]], "relaxed_in": "r²SCAN+rVV10", "starting_structure": "a measured one from the Crystallography Open Database"}, "values": {"refractive_index_at_long_wavelengths": 1.81, "electronic_permittivity": 3.28, "refractive_index_at_589_nm": 1.91, "refractive_index_at_589_nm_by_polarisation": {"at 18° from a": 1.56, "at 36° from c": 2.0, "at 31° from b": 2.11}, "birefringence_at_long_wavelengths": 0.407, "birefringence_at_589_nm": 0.556, "abbe_number": null, "onset_of_direct_absorption_at_1_per_μm_eV": 2.67, "onset_above_band_gap_eV": 0.01, "onset_of_direct_absorption_at_10_per_μm_eV": 3.8, "direct_absorption_at_589_nm_per_μm": 0, "efficiency_of_an_ideal_solar_cell_0.5_μm_thick_by_direct_absorption_percent": 8.6}, "ground_state": {"method": "r²SCAN+rVV10", "program": "dft", "energy_above_hull_meV_per_atom": 368, "magnetic_order": "none"}, "notes_on_the_results": {"notes": ["Every transition is moved up by 0.84 eV, which makes the least direct gap 2.67 eV, as in HSE06. That is also its band gap, to within 0.02 eV.", "The transition across r²SCAN+rVV10's least direct gap, at the zone-boundary point k = (0, 0.5, 0), is weak: its Kane energy 2|p|²/m is 0.09 eV, as a mean over polarisations. That is summed over the 2 transitions within about 0.03 eV of the lowest. The first transition at that point whose mean Kane energy is 1 eV or more lies 2.53 eV higher.", "Some polarisation reaches 1 per μm at 2.67 eV, and at 4.39 eV all of them do, a spread of 1.72 eV. The first polarisation lies at 36° from b and the last at 17° from a, 80° apart. In between, the strongest absorption falls back to 0.00 per μm, at 3.48 eV.", "Up to 10 eV, the mean ε₂, smoothed by 0.1 eV, has 5 peaks, of which the lowest in energy and the most prominent are 0.99 at 2.8 eV, 2.6 at 4.0 eV, 2.0 at 5.2 eV and 2.6 at 7.1 eV.", "The mean index rises by 0.1560 from 656 to 486 nm, for an Abbe number of 5.8, which doesn't count, since the crystal absorbs at or near those wavelengths.", "Sunlight (AM1.5G) offers 4.4 mA/cm² above the band gap of 2.66 eV, of which a film 500 nm thick on a mirror, with no reflection at its front, absorbs 4.0. With only the radiative loss of a perfect absorber with that gap, a film's efficiency would be 8.6%.", "The remaining notes are on the crystal's structure and ground state.", "In our tests on crystals of molecules, so narrow a gap in r²SCAN+rVV10 was typically 25 to 40% narrower than HSE06's, which may itself be too narrow."]}, "run_times": {"this_property": ["HSE06 single point with band energies (54 atoms, 24 k-points, bands at 4 k-points): 54 s on 32 vCPUs (Intel Xeon).", "r²SCAN+rVV10 single point with independent-particle optics (54 atoms, 42 k-points, 221 bands, k·p interpolation between the k-points): 97 s on 16 vCPUs (Intel Xeon).", "r²SCAN+rVV10 single point with independent-particle optics (54 atoms, 42 k-points, 1 k-point for the optics, 68 empty bands): 45 s on 16 vCPUs (Intel Xeon).", "Together these used 67 vCPU-minutes."]}}